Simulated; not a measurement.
{"formula": "Y2MgHf", "space_group": "P4/mmm", "property": "plasma frequency and Fermi velocity", "method": {"name": "r²SCAN", "program": "The DFT code and BoltzTraP2 26.3.1", "known_error": "In our tests on 28 metals, its plasma frequencies missed the measured ones by 13% in the median and were mostly too high, most of all in the magnets Fe and FeSn, at 1.7 and 2.6 times the measured."}, "notes": ["BoltzTraP2 interpolated the bands from 4200 irreducible k-points. The sums over the Fermi surface are at 300 K, without spin–orbit coupling. The plasma frequency is Drude's, unscreened. All electrons are taken to have one mean free path λ, which isn't calculated. Correlations that make electrons heavier are left out.", "These are the figures of the magnetic order that is given, and can change much with that order."], "caution": "The crystal's structure or ground state is in some doubt; see the notes after the results.", "structure": {"cell": {"a": 3.434, "c": 9.31}, "sites": [["Y", "2g", 0, 0, 0.2566], ["Mg", "1c", 0.5, 0.5, 0], ["Hf", "1d", 0.5, 0.5, 0.5]], "relaxed_in": "r²SCAN", "starting_structure": "a calculated one from the Alexandria database"}, "values": {"plasma_frequency_eV": 2.01, "rms_fermi_velocity_1e5_m_per_s": 3.06, "resistivity_times_mean_free_path_1e-16_ohm_m2": 41.2, "lowest_plasma_frequency_eV": 1.6, "highest_plasma_frequency_eV": 2.18, "resistivity_times_mean_free_path_along_best_axis_1e-16_ohm_m2": 33.9, "resistivity_times_mean_free_path_along_worst_axis_1e-16_ohm_m2": 72.2}, "ground_state": {"method": "r²SCAN", "program": "dft", "energy_above_hull_meV_per_atom": 94, "magnetic_order": "antiferromagnetic"}, "notes_on_the_results": {"notes": ["The plasma frequency is 2.18 eV in the ab plane and 1.60 along c, with a root mean square of 2.01. On their own k-mesh, these sums have 0.45 states per eV and atom at the Fermi level.", "The resistivity times λ is 33.9 × 10⁻¹⁶ Ω m² in the ab plane and 72.2 along c, with a harmonic mean of 41.2.", "The remaining notes are on the crystal's structure and ground state.", "DFT often gives a metal weak moments that the real one lacks, so this one's may not be real."]}, "run_times": {"this_property": ["r²SCAN single point with band energies, 15 runs (8 atoms, 980 k-points, spin-polarised): from 26 s (bands at 105 k-points) to 99 s (bands at 1,050 k-points) on 16 vCPUs, summing to 11 min.", "BoltzTraP2, band interpolation and Boltzmann transport, 5 runs (8 atoms, 16 bands): from 3 s (50 irreducible k-points) to 21 s (1,575 irreducible k-points) on 4 vCPUs (Intel Xeon), summing to 38 s.", "BoltzTraP2, band interpolation and Boltzmann transport (8 atoms, 16 bands, 4,200 irreducible k-points): 84 s on 32 vCPUs (Intel Xeon).", "Together these used 3.7 vCPU-hours."]}}